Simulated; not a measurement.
{"film": "Al3Ti", "face": "Al₃Ti(110)", "precursor": "TiF4", "co_reactants": ["Al(C2H5)3"], "about": "A calculated cycle of thermal atomic layer deposition (ALD), in growth on one face of the film itself, so it says nothing of nucleation on another material. Its values are calculated, and use a measurement only where they say so. The precursor and the process may never have been tried, and volatility wasn't calculated. * marks an adsorbed species, (g) a gas and (s) a solid. Formulas show which atoms are joined, and no multiple bonds.", "caveat": "In rev-vdW-DF2's tests of this slab with Cl, CO and an adatom, a finer k-mesh than the energies' moved an energy of adsorption by up to 0.03 eV (1.9%), a wider cell (where the site was the same) by 0.007 eV (0.5%), and more held layers by 0.07 eV (4.5%), where the percentages are of those energies' mean size.", "series": ["Thermal ALD on Al₃Ti(110) with Al(C2H5)3, in which the metal's precursor changes", "Thermal ALD on Al₃Ti(110) from TiF4, in which the co-reactant changes", "Thermal ALD from TiF4 and Al(C2H5)3, in which the film or its face changes"], "conditions": "TiF4 at 10 Pa for 2 s, then Al(C2H5)3 at 100 Pa for 10 s, each followed by 5 s in vacuum. Single Al(C2H5)3 units are in equilibrium with larger molecules, which are taken to land as such units with no barrier.", "method": {"slab": "The slab was cut from the crystal at rev-vdW-DF2's lattice (a = 3.833, c = 8.610 Å), and is 8.1 Å thick, with its lowest 57% of atoms held and Al outermost. In rev-vdW-DF2 it had the lowest surface energy of 23 endings of 9 low-index faces that aren't polar, each in its smallest cell, at chemical potentials midway between those of the film's equilibria with its two neighbouring solids.", "dft": "Plane-wave PAW DFT in our DFT code. Each adsorbed fragment and each step was calculated alone on a slab about 11 to 14 Å wide. Learned potentials proposed poses and paths, and rev-vdW-DF2 gave the structures and the adsorbates' harmonic vibrations. r²SCAN+rVV10, optB88-vdW and RPBE are single points on those. optB88-vdW is close kin to rev-vdW-DF2, so their agreement shows little. RPBE has no dispersion, and can leave a molecule unbound on those structures, which acts as a false barrier to its landing, so its kinetics means little for bulky precursors.", "network": "The steps were listed by rule: the loss of each ligand, the scissions of small fragments, chosen transfers of H and of ligands, and the ways to volatile products. A step outside that list may be faster. A metal complex or silane that any of our cycles doses is taken only in the pose in which it lands, even where a step makes it on the face. Some have a form that is lower by 0.2 to about 2 eV, so such a step can be far too slow. No step here joins C* to C2*, which can matter. The co-reactant by itself runs on all this cycle's steps, which depend on the precursor's ligands, so its own deposit, and whether growth counts as self-limited, can differ greatly between cycles on one face.", "rates": "Harmonic transition-state theory, on the adsorbates' own modes less a saddle's lowest, with those under 50 cm⁻¹ raised to that, and ideal gases with their full entropy. There's no tunnelling, and equivalent paths count once. Diffusion and a molecule's landing in its adsorbed state are assumed to have no barrier. An atom joins or leaves a solid, with no barrier, as a bare adatom. On a flat face a lone one usually lies well above the solid, so the last ligand may leave more easily at a real step or island. A metal atom can also do so with one of the face's O, as at a kink, and in a further run with one halogen. Either can give etching, which may or may not be real. Where DFT's layers of a compound film's own elements, or of Al or Zn, gather into islands, atoms also pass straight between those and the solids, which can speed etching as well as growth, though a step's values are a lone adatom's. Other atoms first have to leave theirs.", "simulation": "Our own mean-field rate equations, with 15 sites a nm² and nothing fitted to measurements, ran from the clean face for up to 100 cycles. Residues can go on building up for thousands, so even a growth that isn't marked as still changing may later fall, or stop. By-products never return, one with a metal, Si or B but no C or H leaves no faster than its vapour pressure in that functional allows (where it isn't also a reactant, and the calculated solids and 100 Pa of O2 can make it up; RPBE's is often many powers of ten above the others', and can give false etching), and the face keeps its structure. In a cycle, residues stay on top and block the face, and a solid that their chemical potentials favour is only noted. The precursor was also run by itself, on the steps that all its cycles on this face share, and once more with its metal's carbides, nitrides, oxides and phosphides free to grow and one atomic layer of the film within reach. Any carbon of its own can also become graphite, with no barrier, in a third such run, and in no other. In those three its own O, and its N except on a nitride, are crowded as its other fragments are. No other solid has a surface of its own, so the model can miss the growth of an oxide that ends a real window. The cycles ended sooner only where they repeated exactly, or were very slow to integrate. Any others are marked as still changing if their deposit varied by over 5% plus 0.005 atoms a nm² in the last 30, unless they swing. A swing's mean can depend on the time steps. The metal and each calculated compound of the film's two elements can grow, with no barrier to nucleation or to mixing, though a bare metal atom reaches a compound only through its pure solid, and one atomic layer of the earlier film can react in each cycle, or in the whole of a reactant's run by itself. Many windows rest on that depth. Bare foreign adatoms that are under 1e-20 a site name no solid, unless the face also holds islands of them, or bare carbon chains.", "crowding": "A fragment's binding weakens as in DFT's layers of it, or of one with the same two or more atoms other than H, and steeply beyond the densest, which a small cell can make too sharp for a large ligand. Any other, and NH3, is raised by the layer's spreading pressure times its van der Waals footprint, and if it's volatile by at most its binding. Any attraction in DFT's layers is left out, unless single atoms gather into islands. A gas with a calculated vapour pressure counts as volatile above 1e-4 Pa, a sharp switch that can itself start or stop the growth. Only this cycle's own layers lend their curves, so another cycle on this face may crowd the same fragment differently. A molecule that may lie on top of the layer takes almost no room, so one that evaporates slowly can pile up past a layer. A metal complex's saddle is raised as its reactants are, and any other by the mean of its two sides. There are no hydrogen bonds between unlike species, so NH3 and H2O are hindered too much. In 5678 of our rev-vdW-DF2 calculations of a fragment or a saddle in a layer of another, made after this rule was chosen, the mean rise was 0.52 eV, and 0.80 eV by this rule, whose mean error was 0.50 eV (77% of the rises' mean size). 40% of those layers were of O, CO, Cl or F, and 75% on pure metals. A full layer can jam, since a step's products need their whole size in it, which can give a false lack of growth. Growth can be very sensitive to those sizes: making one residue 7% smaller cut one cycle's a hundredfold, and giving fragments that differ only in H their own sizes, in place of one, moved some onsets by over 200 K, in several functionals alike. The model also assumes that H crowds only H, that bare metal atoms crowd only each other, that a co-reactant's own O, N, halogen, Si, B, Al or Zn species crowd only each other (but for O beside a halide or oxide precursor), and that all the rest crowd each other. In DFT's layers those groups do crowd each other. The assumption stands in for a real layer's defects and for reactions on top of it, so the groups' amounts can add up to more than a real face holds. One further run has a single group."}, "checks_against_measurements": ["This model missed our pass mark against published processes (70% of each outcome right, and temperatures within 50 K, better than guessing their median and 75% in order). So did an earlier version, whose cases guided its changes. It ran at its own doses, on flat faces, and is fitted to no case, but wasn't built blind to any. Growth counted, self-limited or not, at any temperature that the paper tried, unless one foreign solid stayed favoured. The figures are rev-vdW-DF2's. Its new cases are too few for a pass. Of 6 processes that grew the metal, it grew it in 3, but all of those are just old cases with one more dose. In 6 that grew an oxide or a nitride, it grew no metal, but nothing else either. For 7 precursors, its temperatures of decomposition were a mean 219 K from the published ones (42% of the absolute temperature; +162 K with its sign), or 120 K (23%; +40 K) if their carbon can become graphite, against 85 K for guessing their median. Many of the published ones are only upper bounds, and one is disputed. On the old cases, which are no test of the changes, it grew the metal in 19 of the 24 that did (RPBE in 4, and rev-vdW-DF2 in 2 if every adsorbate crowds every other), and wrongly in 3 of the 11 that didn't. It was off by 78 K (16%; +58 K) in 18 lowest reported temperatures of growth, against 47 K for guessing, and by 267 K (50%; +255 K) in 8 of decomposition, or 126 K (24%; +37 K) with graphite, against 86 K. Temperatures outside 50 to 650 °C count as those ends, and without graphite 9 of the 15 precursors didn't decompose below 650 °C. Most of the processes that grew the metal burn the ligands of Ru, Rh or Ir, and none confirms the model's growth from a chloride, or of a silicide or an aluminide.", "Against the tabulated enthalpies of 26 whole reactions of 12 precursors (halides, carbonyls and RuO₄), for each molecule of precursor, the mean absolute error was 1.57 eV (47% of the mean size) in rev-vdW-DF2, 1.59 (47%) in r²SCAN+rVV10, 1.94 (57%) in optB88-vdW and 1.76 (52%) in RPBE. Every one was too far uphill in every method, so the methods' spread doesn't show this error. VASP repeated three of them in all but RPBE, and was a further 0.05 to 0.36 eV uphill (2% to 13% of the error). In rev-vdW-DF2, 93 differences between them of over 0.3 eV (5.1 on average) were 15% off, and 95% had the right sign. So rev-vdW-DF2 missed our pass mark (0.5 eV and 15%). For 3 that burn two precursors' ligands, the mean absolute error was 5.53 eV (8.9% of the mean size) in rev-vdW-DF2, 4.46 (7.1%) in r²SCAN+rVV10, 5.67 (9.1%) in optB88-vdW and 4.88 (7.8%) in RPBE. So rev-vdW-DF2 missed our pass mark (the same).", "Against 15 barriers of small molecules on Ru, Rh, Ir and NiAl, derived from measurements (three are those of functionals that match molecular beams, one of them RPBE), the mean absolute error was 0.41 eV (46% of the mean size) in rev-vdW-DF2, 0.50 (55%) in r²SCAN+rVV10, 0.35 (39%) in optB88-vdW and 0.16 (18%) in RPBE. On average rev-vdW-DF2 put the 7 from the gas 0.56 eV (77%) too low, the 5 splittings on the surface 0.29 eV (31%) too low and the 3 recombinations 0.28 eV (22%) too high. In rev-vdW-DF2, 29 differences between them of over 0.2 eV (0.87 on average) were 58% off, and 86% had the right sign. So rev-vdW-DF2 missed our pass mark (0.2 eV and 25%, with differences under 50% off and 85% right in sign). RPBE met it. Trends between faces are barely tested. No measured case had a halogen, a precursor or a large ligand, or was on Mo or a silicide.", "Against 9 binding energies of H, O and small molecules on Ru, Rh and Ir, derived from measurements, the mean absolute error was 0.33 eV (29% of the mean size) in rev-vdW-DF2, 0.49 (43%) in r²SCAN+rVV10, 0.33 (29%) in optB88-vdW and 0.29 (25%) in RPBE. In rev-vdW-DF2, all of them were too strong. RPBE's error is mostly that of NH₃ and two alkanes, which it binds too weakly or not at all. In rev-vdW-DF2, 7 differences between them of over 0.2 eV (0.61 on average) were 25% off, and 100% had the right sign. So rev-vdW-DF2 missed our pass mark (0.2 eV and 25%, with differences under 50% off and 85% right in sign). Trends between faces are barely tested. No measured case had a halogen, a precursor or a large ligand, or was on Mo or a compound."], "this_network": {"fragments": 39, "steps": {"with a saddle": 54, "with no saddle on their lowest proposed path": 4, "with an estimated top": 2, "dropped, since a fragment of theirs falls apart by itself": 1}, "layers": 11}, "how_steps_are_given": "Each functional's list is the reaction energy and the barrier (electronic, in eV), and log10 of the rate constant per second at 200, 300 and 400 °C. All are for the bare face, and count from reactants that lie apart, so crowding changes them. A rate is the constant times each reactant's coverage, and a landing's is for one site at its dose's pressure. The bonds and the prefactor are rev-vdW-DF2's, and the prefactor goes with the electronic barrier at 300 °C. The lists of fastest steps rank only scissions, chosen transfers and desorption, and not additions or most other reverse steps, which may be faster.", "cycle": {"simulation": "rev-vdW-DF2's at 150 °C", "outcome": "self-limited growth, with solid TiC favoured", "its last cycle's balance for each Ti atom, to two figures, without traces but with side reactions, which an endless supply of gas can make huge": "6.8 Al(C2H5)3(g) + TiF4(g) → 0.8 Al3Ti(s) + 0.2 TiAl2(s) + 4 Al(C2H5)2F(g) + 9.6 C2H4(g) + 1.6 C2H6(g) + 1.1 C2H2(g) + 5.7 H2(g)", "route": "One closed route along that cycle's net flows, for one unit of Al3Ti. Others run beside it, so its net reaction needn't be the balance.", "net": {"reaction": "7 Al(C2H5)3(g) + TiF4(g) → Al3Ti(s) + 4 Al(C2H5)2F(g) + 13 C2H4(g) + 13/2 H2(g)", "electronic energy, and free energy at 200, 300 and 400 °C with each gas at 1 bar, in eV": {"rev-vdW-DF2": [9.91, -1.49, -3.49, -5.47], "r²SCAN+rVV10": [11.31, -0.09, -2.09, -4.08], "optB88-vdW": [10.13, -1.26, -3.27, -5.25], "RPBE": [8.68, -2.72, -4.72, -6.71]}, "agreement": "The functionals agree on the sign at 300 °C, where they differ by up to 2.63 eV, or 78% of its mean size.", "by_other_methods": {"about": "Enthalpy at 298 K, partly from measurement. The gases and the solid's free atoms are in each method, in Gaussians, with rev-vdW-DF2's vibrations. The atoms condense by their elements' measured enthalpies of sublimation (CRC Handbook, 2000), and a compound forms from its elements in rev-vdW-DF2. It has no spin–orbit coupling, whose lowering of a heavy atom would put deposition further downhill. No rate or simulation uses it. Against the tabulated enthalpies of 12 reductions of gaseous halides and oxides by H₂, the mean absolute error was 0.46 eV (20% of the mean size) in ωB97M-V, 0.55 (23%) in ωB97M(2) and 0.35 (15%) in CCSD(T). So ωB97M-V missed our pass mark (0.5 eV and 15%). On the 26 reactions by which the slabs' methods were checked, the mean absolute error was 0.72 eV (21% of the mean size) in ωB97M-V, 0.85 (25%) in ωB97M(2) and 0.32 (9.4%) in CCSD(T). On the 3 that burn ligands, the mean absolute error was 1.68 eV (2.7% of the mean size) in ωB97M-V, 1.68 (2.7%) in ωB97M(2) and 0.32 (2.1%) in CCSD(T) (on the 1 that gave a value). No scored case had Rh or Ir.", "enthalpy_at_25_°C_eV": {"CCSD(T)": 7.53, "ωB97M-V": 8.47, "ωB97M(2)": 8.63}}}, "doses": [{"dose": "TiF4", "sum": "TiAl2(s) + TiF4(g) + Al(C2H5)* → Al3Ti(s) + TiF4* + C2H4(g) + 1/2 H2(g)", "steps": [{"step": "TiF4(g) → TiF4*", "rev-vdW-DF2": [-2.34, 0.0, 3.9, 3.8, 3.8], "r²SCAN+rVV10": [-2.68, 0.0, 3.9, 3.8, 3.8], "optB88-vdW": [-2.48, 0.0, 3.9, 3.8, 3.8], "RPBE": [-1.24, 0.0, 3.9, 3.8, 3.8]}, {"step": "Al(C2H5)* → Al* + C2H5*", "rev-vdW-DF2": [0.48, 1.06, 1.4, 3.3, 4.7], "r²SCAN+rVV10": [0.59, 1.08, 1.2, 3.1, 4.5], "optB88-vdW": [0.45, 1.06, 1.3, 3.3, 4.6], "RPBE": [0.52, 1.23, -0.4, 1.8, 3.4], "bonds_at_the_saddle": "Al–C 2.48 Å", "log10_prefactor": 12.6}, {"step": "TiAl2(s) + Al* → Al3Ti(s)", "reaction_energy_eV": {"rev-vdW-DF2": -0.32, "r²SCAN+rVV10": -0.39, "optB88-vdW": -0.29, "RPBE": -0.32}}, {"step": "Ti(C2H4)F3* → TiF3* + C2H4*", "rev-vdW-DF2": [0.71, 0.82, 4.5, 6.0, 7.1], "r²SCAN+rVV10": [0.7, 0.96, 3.1, 4.8, 6.1], "optB88-vdW": [0.7, 0.82, 4.5, 6.0, 7.1], "RPBE": [0.69, 0.79, 4.8, 6.3, 7.3], "bonds_at_the_saddle": "Ti–C 3.86 Å", "log10_prefactor": 13.2}, {"step": "TiF3* + C2H5* → Ti(C2H5)F3*", "rev-vdW-DF2": [-0.6, 0.37, 9.1, 9.7, 10.2], "r²SCAN+rVV10": [-0.6, 0.36, 9.3, 9.9, 10.3], "optB88-vdW": [-0.58, 0.42, 8.6, 9.4, 9.9], "RPBE": [-0.37, 0.5, 7.8, 8.7, 9.3], "bonds_at_the_saddle": "Ti–C 3.76 Å", "log10_prefactor": 13.0}, {"step": "Ti(C2H5)F3* → Ti(C2H4)F3* + H*", "rev-vdW-DF2": [0.43, 0.76, 6.0, 7.2, 8.1], "r²SCAN+rVV10": [0.45, 0.76, 6.0, 7.2, 8.1], "optB88-vdW": [0.44, 0.76, 6.0, 7.2, 8.1], "RPBE": [0.6, 0.68, 6.8, 7.9, 8.7], "bonds_at_the_saddle": "C–H 1.55 Å", "log10_prefactor": 13.9}, {"step": "C2H4* → C2H4(g)", "rev-vdW-DF2": [0.48, 0.48, 12.0, 12.8, 13.1], "r²SCAN+rVV10": [0.52, 0.52, 11.6, 12.5, 13.1], "optB88-vdW": [0.5, 0.5, 11.8, 12.6, 13.1], "RPBE": [-0.17, 0.0, 13.0, 13.1, 13.1], "log10_prefactor": 17.0}, {"step": "2 H* → H2*", "times": "1/2", "note": "Its top is the highest of several saddles.", "rev-vdW-DF2": [0.25, 0.7, 6.2, 7.6, 8.6], "r²SCAN+rVV10": [0.32, 0.78, 5.4, 7.0, 8.1], "optB88-vdW": [0.21, 0.68, 6.4, 7.8, 8.8], "RPBE": [-0.02, 0.54, 7.9, 9.1, 9.9], "bonds_at_the_saddle": "H–H 0.78 Å", "log10_prefactor": 13.8}, {"step": "H2* → H2(g)", "times": "1/2", "rev-vdW-DF2": [0.05, 0.05, 11.3, 11.2, 11.1], "r²SCAN+rVV10": [0.05, 0.05, 11.3, 11.2, 11.2], "optB88-vdW": [0.06, 0.06, 11.1, 11.1, 11.0], "RPBE": [-0.01, 0.0, 11.9, 11.8, 11.6], "log10_prefactor": 11.7}]}, {"dose": "Al(C2H5)3", "sum": "7 Al(C2H5)3(g) + TiF4* → TiAl2(s) + 4 Al(C2H5)2F(g) + Al(C2H5)* + 12 C2H4(g) + 6 H2(g)", "steps": [{"step": "Al(C2H5)3(g) → Al(C2H5)* + 2 C2H5*", "times": "7", "note": "No minimum was found for Al(C2H5)3*, whose pieces stand for it.", "rev-vdW-DF2": [-1.29, 0.0, 4.9, 4.8, 4.8], "r²SCAN+rVV10": [-1.32, 0.0, 4.9, 4.8, 4.8], "optB88-vdW": [-1.29, 0.0, 4.9, 4.8, 4.8], "RPBE": [-0.41, 0.0, 4.8, 4.3, 3.9]}, {"step": "Al(C2H5)* → Al* + C2H5*", "times": "2", "values": "as above"}, {"step": "Al(C2H5)* + C2H5* → Al(C2H5)2*", "note": "Its lowest proposed path had no saddle. Any further barrier is the height of a pose on that path over the lowest one.", "rev-vdW-DF2": [-0.03, 0.0, 12.0, 11.9, 11.9], "r²SCAN+rVV10": [-0.05, 0.0, 12.5, 12.4, 12.3], "optB88-vdW": [-0.05, 0.0, 11.8, 11.8, 11.8], "RPBE": [0.09, 0.18, 9.7, 10.0, 10.3], "log10_prefactor": 11.9}, {"step": "Al(C2H5)2* + TiF4* → Al(C2H5)2F* + TiF3*", "note": "In DFT further bonds parted beyond its top.", "rev-vdW-DF2": [0.58, 0.63, 5.9, 7.0, 7.8], "r²SCAN+rVV10": [0.51, 0.67, 5.4, 6.7, 7.5], "optB88-vdW": [0.55, 0.63, 5.9, 7.1, 7.9], "RPBE": [0.56, 0.72, 4.9, 6.2, 7.1], "bonds_at_the_saddle": "Ti–F 3.21 Å, Al–F 1.93 Å", "log10_prefactor": 12.6}, {"step": "Al(C2H5)2F* → Al(C2H5)2F(g)", "times": "4", "rev-vdW-DF2": [1.39, 1.39, 3.8, 6.2, 7.9], "r²SCAN+rVV10": [1.54, 1.54, 2.1, 4.9, 6.8], "optB88-vdW": [1.43, 1.43, 3.4, 5.9, 7.6], "RPBE": [0.41, 0.41, 13.0, 13.1, 13.1], "log10_prefactor": 18.4}, {"step": "TiF3* + C2H5* → Ti(C2H5)F3*", "times": "12", "values": "as above"}, {"step": "Ti(C2H5)F3* → Ti(C2H4)F3* + H*", "times": "12", "values": "as above"}, {"step": "Ti(C2H4)F3* → TiF3* + C2H4*", "times": "12", "values": "as above"}, {"step": "TiF3* → TiF2* + F*", "rev-vdW-DF2": [0.44, 0.66, 6.2, 7.4, 8.3], "r²SCAN+rVV10": [0.63, 0.77, 5.0, 6.4, 7.4], "optB88-vdW": [0.45, 0.66, 6.2, 7.4, 8.3], "RPBE": [0.4, 0.58, 7.1, 8.1, 8.9], "bonds_at_the_saddle": "Ti–F 3.12 Å", "log10_prefactor": 13.2}, {"step": "TiF2* → TiF* + F*", "rev-vdW-DF2": [0.7, 1.07, 2.4, 4.4, 5.8], "r²SCAN+rVV10": [0.54, 0.98, 3.4, 5.2, 6.5], "optB88-vdW": [0.72, 1.08, 2.3, 4.3, 5.7], "RPBE": [0.44, 0.76, 5.7, 7.2, 8.2], "bonds_at_the_saddle": "Ti–F 3.34 Å", "log10_prefactor": 13.9}, {"step": "C2H4* → C2H4(g)", "times": "12", "values": "as above"}, {"step": "TiF* → Ti* + F*", "rev-vdW-DF2": [0.85, 1.05, 1.2, 3.1, 4.5], "r²SCAN+rVV10": [0.92, 1.16, 0.0, 2.1, 3.6], "optB88-vdW": [0.81, 1.01, 1.6, 3.5, 4.8], "RPBE": [1.05, 1.22, -0.7, 1.6, 3.2], "bonds_at_the_saddle": "Ti–F 3.08 Å", "log10_prefactor": 12.3}, {"step": "Al(C2H5)* + F* → Al(C2H5)F*", "times": "3", "rev-vdW-DF2": [-0.45, 0.06, 11.7, 11.8, 11.9], "r²SCAN+rVV10": [-0.48, 0.12, 11.1, 11.4, 11.5], "optB88-vdW": [-0.47, 0.05, 11.8, 11.9, 12.0], "RPBE": [-0.38, 0.1, 11.3, 11.5, 11.6], "bonds_at_the_saddle": "Al–F 2.69 Å", "log10_prefactor": 12.4}, {"step": "Al(C2H5)F* + C2H5* → Al(C2H5)2F*", "times": "3", "note": "Its lowest proposed path had no saddle. Any further barrier is the height of a pose on that path over the lowest one.", "rev-vdW-DF2": [0.15, 0.15, 11.2, 11.5, 11.8], "r²SCAN+rVV10": [0.14, 0.14, 11.2, 11.6, 11.8], "optB88-vdW": [0.12, 0.12, 11.4, 11.7, 11.9], "RPBE": [0.27, 0.27, 9.8, 10.4, 10.8], "log10_prefactor": 12.8}, {"step": "2 H* → H2*", "times": "6", "values": "as above"}, {"step": "H2* → H2(g)", "times": "6", "values": "as above"}, {"step": "Ti* → Ti(s)", "reaction_energy_eV": {"rev-vdW-DF2": -0.8, "r²SCAN+rVV10": -0.58, "optB88-vdW": -0.79, "RPBE": -0.67}}, {"step": "1/3 Ti(s) + Al* → 1/3 Al3Ti(s)", "times": "3", "reaction_energy_eV": {"rev-vdW-DF2": -0.56, "r²SCAN+rVV10": -0.66, "optB88-vdW": -0.54, "RPBE": -0.55}}, {"step": "Al3Ti(s) → TiAl2(s) + Al*", "reaction_energy_eV": {"rev-vdW-DF2": 0.32, "r²SCAN+rVV10": 0.39, "optB88-vdW": 0.29, "RPBE": 0.32}}]}]}, "competing_reactions": {"fastest_steps_of_each_reactant_and_ligand": {"TiF4*": [{"step": "Al(C2H5)2* + TiF4* → Al(C2H5)2F* + TiF3*", "values": "as above"}, {"step": "TiF4* + Al* → TiF3* + AlF*", "note": "Its top is the highest of several saddles.", "rev-vdW-DF2": [0.52, 0.89, 3.5, 5.2, 6.3], "r²SCAN+rVV10": [0.44, 0.82, 4.3, 5.9, 6.9], "optB88-vdW": [0.53, 0.89, 3.5, 5.2, 6.4], "RPBE": [0.37, 0.87, 3.7, 5.4, 6.5], "bonds_at_the_saddle": "Ti–F 2.90 Å, F–Al 1.71 Å", "log10_prefactor": 13.0}, {"step": "TiF4* → TiF3* + F*", "rev-vdW-DF2": [0.85, 1.02, 2.7, 4.6, 5.9], "r²SCAN+rVV10": [0.8, 1.17, 1.1, 3.3, 4.8], "optB88-vdW": [0.85, 1.03, 2.6, 4.5, 5.9], "RPBE": [0.75, 0.93, 3.6, 5.4, 6.6], "bonds_at_the_saddle": "Ti–F 3.08 Å", "log10_prefactor": 13.6}, {"step": "TiF4* → TiF4(g)", "rev-vdW-DF2": [2.34, 2.34, -6.6, -2.4, 0.5], "r²SCAN+rVV10": [2.68, 2.68, -10.3, -5.5, -2.1], "optB88-vdW": [2.48, 2.48, -8.1, -3.7, -0.6], "RPBE": [1.24, 1.24, 5.1, 7.2, 8.7], "log10_prefactor": 18.1}], "C2H5*": [{"step": "C2H5* → CH3CH* + H*", "rev-vdW-DF2": [0.23, 1.03, 3.0, 4.6, 5.7], "r²SCAN+rVV10": [0.23, 1.01, 3.2, 4.7, 5.9], "optB88-vdW": [0.26, 1.13, 1.9, 3.7, 5.0], "RPBE": [0.58, 1.39, -0.8, 1.5, 3.1], "bonds_at_the_saddle": "C–H 1.70 Å", "log10_prefactor": 13.6}, {"step": "C2H5* → C2H4* + H*", "rev-vdW-DF2": [0.53, 1.28, 0.5, 2.6, 4.1], "r²SCAN+rVV10": [0.55, 1.33, -0.1, 2.1, 3.7], "optB88-vdW": [0.56, 1.34, -0.2, 2.0, 3.6], "RPBE": [0.93, 1.48, -1.6, 0.9, 2.7], "bonds_at_the_saddle": "C–H 1.63 Å", "log10_prefactor": 13.9}, {"step": "C2H5* → CH2* + CH3*", "rev-vdW-DF2": [0.15, 1.63, -3.5, -0.7, 1.4], "r²SCAN+rVV10": [0.12, 1.63, -3.5, -0.6, 1.4], "optB88-vdW": [0.11, 1.68, -4.1, -1.1, 1.0], "RPBE": [0.33, 1.9, -6.3, -3.0, -0.6], "bonds_at_the_saddle": "C–C 2.20 Å", "log10_prefactor": 13.7}]}, "the_precursor_alone": {"about": "One dose and purge of the precursor on the clean face at 400 °C, in rev-vdW-DF2's simulation.", "gases_given_off_less_taken_up_per_nm2": {"TiF3(g)": 15, "TiF4(g)": -13, "AlF(g)": 7.3, "AlF3(g)": 0.24}, "left_on_each_nm2": {}, "one_of_its_routes": "1/6 Al3Ti(s) + TiF4(g) → 7/6 TiF3(g) + 1/2 AlF(g)", "steps": [{"step": "TiF4(g) → TiF4*", "values": "as above"}, {"step": "TiF4* → TiF3* + F*", "values": "as above"}, {"step": "TiF3* → TiF3(g)", "times": "7/6", "rev-vdW-DF2": [2.49, 2.49, -7.6, -3.1, 0.0], "r²SCAN+rVV10": [2.77, 2.77, -10.6, -5.6, -2.1], "optB88-vdW": [2.55, 2.55, -8.2, -3.6, -0.4], "RPBE": [1.56, 1.56, 2.3, 5.0, 6.9], "log10_prefactor": 18.8}, {"step": "1/3 Al3Ti(s) → 1/3 Ti(s) + Al*", "times": "1/2", "reaction_energy_eV": {"rev-vdW-DF2": 0.56, "r²SCAN+rVV10": 0.66, "optB88-vdW": 0.54, "RPBE": 0.55}}, {"step": "Ti(s) → Ti*", "times": "1/6", "reaction_energy_eV": {"rev-vdW-DF2": 0.8, "r²SCAN+rVV10": 0.58, "optB88-vdW": 0.79, "RPBE": 0.67}}, {"step": "Al* + F* → AlF*", "times": "1/2", "rev-vdW-DF2": [-0.33, 0.38, 8.9, 9.6, 10.1], "r²SCAN+rVV10": [-0.36, 0.51, 7.5, 8.5, 9.1], "optB88-vdW": [-0.32, 0.37, 9.0, 9.7, 10.2], "RPBE": [-0.38, 0.36, 9.1, 9.8, 10.2], "bonds_at_the_saddle": "Al–F 2.52 Å", "log10_prefactor": 12.9}, {"step": "AlF* → AlF(g)", "times": "1/2", "rev-vdW-DF2": [1.86, 1.86, -3.6, -0.4, 1.9], "r²SCAN+rVV10": [2.33, 2.33, -8.6, -4.5, -1.6], "optB88-vdW": [1.77, 1.77, -2.7, 0.4, 2.6], "RPBE": [1.65, 1.65, -1.4, 1.5, 3.5], "log10_prefactor": 16.0}, {"step": "Ti* + F* → TiF*", "times": "1/6", "rev-vdW-DF2": [-0.85, 0.2, 10.8, 11.1, 11.4], "r²SCAN+rVV10": [-0.92, 0.25, 10.2, 10.7, 11.0], "optB88-vdW": [-0.81, 0.19, 10.8, 11.2, 11.4], "RPBE": [-1.05, 0.18, 11.0, 11.3, 11.5], "bonds_at_the_saddle": "Ti–F 3.08 Å", "log10_prefactor": 12.9}, {"step": "TiF* + F* → TiF2*", "times": "1/6", "rev-vdW-DF2": [-0.7, 0.38, 8.9, 9.6, 10.1], "r²SCAN+rVV10": [-0.54, 0.44, 8.2, 9.1, 9.6], "optB88-vdW": [-0.72, 0.36, 9.0, 9.7, 10.2], "RPBE": [-0.44, 0.32, 9.5, 10.1, 10.5], "bonds_at_the_saddle": "Ti–F 3.34 Å", "log10_prefactor": 12.9}, {"step": "TiF2* + F* → TiF3*", "times": "1/6", "rev-vdW-DF2": [-0.44, 0.22, 10.5, 10.9, 11.1], "r²SCAN+rVV10": [-0.63, 0.14, 11.3, 11.6, 11.7], "optB88-vdW": [-0.45, 0.21, 10.5, 10.9, 11.2], "RPBE": [-0.4, 0.18, 10.9, 11.2, 11.5], "bonds_at_the_saddle": "Ti–F 3.12 Å", "log10_prefactor": 12.8}]}, "by_thermodynamics": {"about": "Each reactant's most favourable overall reaction by itself or with the film, whatever its rate, among the calculated solids and this network's gases, by rev-vdW-DF2's free energy at 300 °C.", "TiF4": {"reaction": "10/3 Al3Ti(s) + TiF4(g) → 13/3 TiAl2(s) + 4/3 AlF3(s)", "electronic energy, and free energy at 200, 300 and 400 °C with each gas at 1 bar, in eV": {"rev-vdW-DF2": [-3.39, -2.2, -1.97, -1.75], "r²SCAN+rVV10": [-4.06, -2.87, -2.64, -2.42], "optB88-vdW": [-3.87, -2.68, -2.45, -2.23], "RPBE": [-1.82, -0.63, -0.4, -0.18]}, "agreement": "The functionals agree on the sign at 300 °C, where they differ by up to 2.24 eV, or 120% of its mean size."}, "Al(C2H5)3": {"reaction": "6 Al3Ti(s) + Al(C2H5)3(g) → 6 TiC(s) + 19 Al(s) + 15/2 H2(g)", "electronic energy, and free energy at 200, 300 and 400 °C with each gas at 1 bar, in eV": {"rev-vdW-DF2": [-0.01, -5.24, -5.99, -6.75], "r²SCAN+rVV10": [0.39, -4.83, -5.59, -6.35], "optB88-vdW": [0.03, -5.2, -5.95, -6.71], "RPBE": [2.51, -2.72, -3.47, -4.23]}, "agreement": "The functionals agree on the sign at 300 °C, where they differ by up to 2.52 eV, or 48% of its mean size."}}, "decomposition_in_the_gas": {"method": "Single points in Gaussian bases in our DFT code, on PBE0-D3(BJ) structures, for the single steps that a search with the learned potential OrbMol-v2 found likeliest. Saddles have transition-state theory's rates, and bonds that break without one a ceiling, from rejoining at every collision. The rates are for 10 Pa of the vapour in 100 Pa of N2, and are forward ones alone, so less is lost where the products rejoin. Surfaces, chains and routes of several steps aren't counted, and can be far faster. Against 5 measured rates of silanes' and aluminium alkyls' eliminations at high pressure, the rates were off by a mean factor of 18.1 in ωB97M-V, 19.8 in PBE0-D3(BJ) and 86.0 in r²SCAN-D4. As free-energy barriers, in ωB97M-V, 8 differences between them of over 0.2 eV (0.68 on average) were 29% off, and 100% had the right sign. So ωB97M-V missed our pass mark (tenfold, with differences under 50% off and 85% right in sign). No transition metal's rate was checked, nor the slowing at low pressure. These rates aren't in the simulation.", "TiF4": {"fastest_at_400_°C": "TiF4 → TiF3 + F", "log10 of a ceiling on the calculated channels' forward rate per second at 200, 300 and 400 °C": {"ωB97M-V": [-42.3, -32.2, -25.2], "PBE0-D3(BJ)": [-42.5, -32.3, -25.3], "r²SCAN-D4": [-46.8, -35.9, -28.3], "ωB97M(2)": [-43.5, -33.2, -26.0], "CCSD(T)": [-43.4, -33.1, -26.0]}}, "Al(C2H5)3": {"fastest_at_400_°C": "Al(C2H5)3 → AlH(C2H5)2 + C2H4", "log10 of the calculated channels' forward rate per second at 200, 300 and 400 °C": {"ωB97M-V": [-1.5, 1.0, 2.8], "PBE0-D3(BJ)": [-0.8, 1.6, 3.3], "r²SCAN-D4": [0.5, 2.6, 4.2], "ωB97M(2)": [-2.0, 0.6, 2.4], "CCSD(T)": [-1.8, 0.8, 2.6]}}}}, "simulated_growth": {"about": "Simulated every 25 °C. Growth is the metal's atoms a nm² in the last cycle, and counts from 0.15. It's unlimited, as in chemical vapour deposition, if it's over 30 or if a dose of the precursor by itself still deposits over a quarter as much after 200 to 1,900 s of it, on the shared steps, which lack any traps or routes that this cycle's add. That deposit may then still be changing, by tenfold or more. What one reactant deposits otherwise is named at about that share, and etching is a net loss of the metal. Such rates assume an endless supply of gas. Self-limited growth needn't be saturated, since the cycle may clear the residues that stop a reactant by itself. A window is where growth is self-limited, the metal's share of the deposit is within 9 at.% of the film's, the precursor doesn't go on depositing with its residues, and no foreign solid is named. One is named only if it's favoured at the end of every dose (in unlimited growth, of the precursor's), among the elements and the incomplete set of compounds, nearly all binary, that were calculated. The face also has to hold over one atom a nm² of each of its foreign elements, even if only in whole ligands, so a solid may be favoured within a window too. Of several, the one that gains most for each of its atoms is named, though another may be more stable. Where the cycles swing, and no solid passes that test in all of them, one that passes it in over half of them is named. All four functionals put every checked deposition from a halide, a carbonyl or RuO4 too far uphill, by about half of its enthalpy's mean size, so a lack of growth, or etching, may be false even where they agree.", "doubt": "AlF or AlF3 or TiF3 leaves as fast as its vapour pressure in the model allows at 275 to 450 °C in rev-vdW-DF2; 375 to 625 °C in r²SCAN+rVV10; 300 to 500 °C in optB88-vdW; 150 °C in RPBE. That rate is an upper bound, and the pressure can be several powers of ten off, so any etching, onset or end of growth there is unsure. Up to 400 °C the film is etched as TiF3 in only some functionals (250 to 400 °C in RPBE), so that may be their error. At 250 °C that gas's vapour pressure is about 1e-7 Pa in rev-vdW-DF2, 1e-10 Pa in r²SCAN+rVV10, 1e-9 Pa in optB88-vdW and 1e1 Pa in RPBE. In rev-vdW-DF2 at 350 to 400 °C a dose converts or removes nearly all of the main solid in the one layer within reach, so with a deeper reach it might go on. Near or below the simulated amounts of C*, DFT's layers rebuild the face or react, so their saturation is unsure, and a real face may go on reacting.", "rev-vdW-DF2": {"outcomes": {"50 to 75 °C": "no growth of Al3Ti, with solid TiC favoured", "100 to 150 °C": "self-limited growth, with solid TiC favoured", "175 to 250 °C": "no growth of Al3Ti, with solid TiC favoured", "275 °C": "self-limited growth, off the film's composition, with solid TiC favoured", "300 °C": "self-limited growth, with solid TiC favoured", "325 °C": "growth, with solid TiC favoured; the co-reactant by itself, from the clean face, goes on depositing its own metal", "350 °C": "growth, with solid TiC favoured; a dose converts or removes nearly all of the main solid within reach, so the amounts may depend on that assumed depth; the co-reactant by itself, from the clean face, goes on depositing its own metal", "375 to 400 °C": "growth, with solid C favoured; a dose converts or removes nearly all of the main solid within reach, so the amounts may depend on that assumed depth; the co-reactant by itself, from the clean face, goes on depositing its own metal", "425 °C": "growth, off the film's composition, with solid C favoured; a dose converts or removes nearly all of the main solid within reach, so the amounts may depend on that assumed depth; the co-reactant by itself, from the clean face, goes on depositing its own metal", "450 to 650 °C": "the cycles deposit an excess of the co-reactant's metal, with solid C favoured; a dose converts or removes nearly all of the main solid within reach, so the amounts may depend on that assumed depth; the co-reactant by itself, from the clean face, goes on depositing its own metal"}, "°C": [100, 150, 200, 250, 300, 350, 400], "Ti in a cycle": [0.68, 0.68, 0.047, 0.14, 0.37, 0.98, 1.2], "Al in a cycle": [1.4, 1.9, -0.021, 0.15, 0.76, 2.9, 3.7], "Ti from the precursor alone": [0, 0, 0, 0, -0.12, "etches all within reach", "etches all within reach"], "atoms from Al(C2H5)3 alone, in one dose after a long exposure of the clean face": [0, 0, 0, 0, 0.075, 0.87, 6.9], "earlier_cycles_that_did_grow_where_the_last_doesn't,_if_ten_or_more": {"175 °C": 21, "200 °C": 13, "225 °C": 13, "250 °C": 19}, "at_75_°C_where_the_cycles_give_no_growth": {"left_on_each_nm2": {"Al(C2H5)*": 4.6, "TiF*": 3.2, "TiF2*": 1.4, "TiF4*": 0.069}, "most_limiting_step": "TiF* → Ti* + F*, in the dose and purge of Al(C2H5)3. Its barrier on the bare face is 1.05 eV. Made ten times faster both ways, it raises the growth a few cycles later from 0.13 to 0.46, the most of 16 tried that pile up no residue. Over the last 20 of 200 more cycles the mean growth is 0.46 with that haste, and 0.13 without. It makes a bare adatom, which real growth may not need."}}, "r²SCAN+rVV10": {"outcomes": {"50 °C": "no growth of Al3Ti, with solid AlF3 favoured", "75 to 100 °C": "no growth of Al3Ti, with solid TiC favoured", "125 to 175 °C": "self-limited growth, with solid TiC favoured", "200 °C": "self-limited growth, off the film's composition, with solid TiC favoured", "225 °C": "no growth of Al3Ti, with solid TiC favoured", "250 to 275 °C": "self-limited growth, off the film's composition, with solid TiC favoured", "300 °C": "self-limited growth, with solid TiC favoured", "325 to 350 °C": "growth, with solid TiC favoured; a dose converts or removes nearly all of the main solid within reach, so the amounts may depend on that assumed depth; the co-reactant by itself, from the clean face, goes on depositing its own metal", "375 to 400 °C": "growth, with solid C favoured; a dose converts or removes nearly all of the main solid within reach, so the amounts may depend on that assumed depth; the co-reactant by itself, from the clean face, goes on depositing its own metal", "425 °C": "no growth of Al3Ti, with solid TiC favoured; the co-reactant by itself, from the clean face, goes on depositing its own metal", "450 °C": "no growth of Al3Ti, with solid C favoured; a dose converts or removes nearly all of the main solid within reach, so the amounts may depend on that assumed depth; the co-reactant by itself, from the clean face, goes on depositing its own metal", "475 to 550 °C": "the cycles deposit an excess of the co-reactant's metal, off the film's composition, with solid C favoured; a dose converts or removes nearly all of the main solid within reach, so the amounts may depend on that assumed depth; the co-reactant by itself, from the clean face, goes on depositing its own metal", "575 to 650 °C": "etching; a dose converts or removes nearly all of the main solid within reach, so the amounts may depend on that assumed depth; the co-reactant by itself, from the clean face, goes on depositing its own metal"}, "°C": [100, 150, 200, 250, 300, 350, 400], "Ti in a cycle": [0.018, 1.4, 0.63, 0.23, 0.62, 1.9, 4.0], "Al in a cycle": [0.029, 3.9, 0.66, 0.25, 1.3, 5.8, 13], "Ti from the precursor alone": [0, 0, 0, 0, -0.13, 0, 0], "atoms from Al(C2H5)3 alone, in one dose after a long exposure of the clean face": [0, 0, 0, 0, 0.09, 1.1, 7.6], "still_changing_in_the_last_cycle": "100, 425 and 475 °C", "earlier_cycles_that_did_grow_where_the_last_doesn't,_if_ten_or_more": {"225 °C": 15}, "where_the_layer_swings_from_cycle_to_cycle_so_that_the_last_ones'_mean_is_given": "450 °C", "at_100_°C_where_the_cycles_give_no_growth": {"left_on_each_nm2": {"Al(C2H5)*": 3.5, "TiF4*": 2.4, "TiF*": 1.7, "Al(C2H5)2*": 0.51}, "most_limiting_step": "None was found within a few cycles, but making Al(C2H5)2F* → Al(C2H5)2F(g) ten times faster both ways helps later. Over the last 20 of 200 more cycles the mean growth is 0.051 with that haste, and 0.023 without. No other step was followed so long."}}, "optB88-vdW": {"outcomes": {"50 to 75 °C": "no growth of Al3Ti, with solid TiC favoured", "100 °C": "self-limited growth, off the film's composition, with solid C favoured", "125 °C": "self-limited growth, with solid TiC favoured", "150 to 325 °C": "no growth of Al3Ti, with solid TiC favoured", "350 to 375 °C": "self-limited growth, off the film's composition, with solid TiC favoured", "400 °C": "no growth of Al3Ti, with solid TiC favoured; the co-reactant by itself, from the clean face, goes on depositing its own metal", "425 °C": "etching, with solid TiC favoured; the co-reactant by itself, from the clean face, goes on depositing its own metal", "450 °C": "growth, with solid TiC favoured; a dose converts or removes nearly all of the main solid within reach, so the amounts may depend on that assumed depth; the co-reactant by itself, from the clean face, goes on depositing its own metal", "475 to 500 °C": "growth, with solid C favoured; a dose converts or removes nearly all of the main solid within reach, so the amounts may depend on that assumed depth; the co-reactant by itself, from the clean face, goes on depositing its own metal", "525 to 650 °C": "etching; a dose converts or removes nearly all of the main solid within reach, so the amounts may depend on that assumed depth; the co-reactant by itself, from the clean face, goes on depositing its own metal"}, "°C": [100, 150, 200, 250, 300, 350, 400], "Ti in a cycle": [1.0, 0.045, 0.031, 0.03, 0.043, 0.21, -0.1], "Al in a cycle": [6.1, -0.061, 0, 0.01, 0.039, 0.22, -0.39], "Ti from the precursor alone": [0, 0, 0, 0.0051, -0.073, "etches all within reach", "etches all within reach"], "atoms from Al(C2H5)3 alone, in one dose after a long exposure of the clean face": [0, 0, 0, 0, 0, 0, 0.24], "still_changing_in_the_last_cycle": "150 °C", "earlier_cycles_that_did_grow_where_the_last_doesn't,_if_ten_or_more": {"175 °C": 37, "200 °C": 23, "225 °C": 20, "250 °C": 26}, "at_75_°C_where_the_cycles_give_no_growth": {"left_on_each_nm2": {"Al(C2H5)*": 3.8, "TiF4*": 2.4, "TiF2*": 1.0, "TiF*": 0.47}, "most_limiting_step": "Al(C2H5)2F* → Al(C2H5)2F(g), in the dose and purge of Al(C2H5)3. Its barrier on the bare face is 1.43 eV. Made ten times faster both ways, it raises the growth a few cycles later from 0.07 to 0.26, the most of 16 tried that pile up no residue. Over the last 20 of 200 more cycles the mean growth is 0.29 with that haste, and 0.07 without."}}, "RPBE": {"outcomes": {"50 to 225 °C": "no growth of Al3Ti", "250 to 300 °C": "etching", "325 to 450 °C": "etching; a dose converts or removes nearly all of the main solid within reach, so the amounts may depend on that assumed depth; the co-reactant by itself, from the clean face, goes on depositing its own metal", "475 to 650 °C": "the cycles deposit an excess of the co-reactant's metal; a dose converts or removes nearly all of the main solid within reach, so the amounts may depend on that assumed depth; the co-reactant by itself, from the clean face, goes on depositing its own metal"}, "°C": [100, 150, 200, 250, 300, 350, 400], "Ti in a cycle": [0, 0, -0.0073, -0.16, -1.0, -3.8, -3.7], "Al in a cycle": [0, -0.027, -0.09, -0.48, -3.1, -11, -11], "Ti from the precursor alone": [0, 0, -0.038, "etches all within reach", "etches all within reach", "etches all within reach", "etches all within reach"], "atoms from Al(C2H5)3 alone, in one dose after a long exposure of the clean face": [0, 0.0095, 0, 0, 0.055, 0.46, 2.9], "still_changing_in_the_last_cycle": "100 to 125 °C", "where_the_film_loses_almost_only_Al,_which_can't_last": "50 to 75 and 175 to 200 °C", "where_the_layer_swings_from_cycle_to_cycle_so_that_the_last_ones'_mean_is_given": "150 °C", "at_225_°C_where_the_cycles_give_no_growth": {"left_on_each_nm2": {}}}, "rev-vdW-DF2, if every adsorbate crowds every other": {"50 to 75 °C": "no growth of Al3Ti, with solid AlF3 favoured", "100 °C": "self-limited growth, off the film's composition", "125 °C": "self-limited growth, with solid TiC favoured", "150 °C": "self-limited growth, off the film's composition, with solid TiC favoured", "175 °C": "self-limited growth, with solid TiC favoured", "200 to 225 °C": "self-limited growth, off the film's composition, with solid TiC favoured", "250 °C": "no growth of Al3Ti, with solid TiC favoured", "275 °C": "no growth of Al3Ti, with solid C favoured", "300 to 325 °C": "no growth of Al3Ti, with solid C favoured; the co-reactant by itself, from the clean face, goes on depositing its own metal", "350 °C": "growth, with solid C favoured; the co-reactant by itself, from the clean face, goes on depositing its own metal", "375 °C": "growth, off the film's composition, with solid C favoured; a dose converts or removes nearly all of the main solid within reach, so the amounts may depend on that assumed depth; the co-reactant by itself, from the clean face, goes on depositing its own metal", "400 to 425 °C": "the cycles deposit an excess of the co-reactant's metal, with solid C favoured; a dose converts or removes nearly all of the main solid within reach, so the amounts may depend on that assumed depth; the co-reactant by itself, from the clean face, goes on depositing its own metal", "450 to 500 °C": "etching, with solid C favoured; a dose converts or removes nearly all of the main solid within reach, so the amounts may depend on that assumed depth; the co-reactant by itself, from the clean face, goes on depositing its own metal", "525 to 650 °C": "etching; a dose converts or removes nearly all of the main solid within reach, so the amounts may depend on that assumed depth; the co-reactant by itself, from the clean face, goes on depositing its own metal"}, "rev-vdW-DF2, if a metal atom can join or leave the film with one halogen, as at a kink": {"50 °C": "no growth of Al3Ti, with solid TiC favoured", "75 °C": "self-limited growth, off the film's composition, with solid TiC favoured", "100 to 150 °C": "self-limited growth, with solid TiC favoured", "175 to 225 °C": "no growth of Al3Ti, with solid TiC favoured", "250 to 300 °C": "self-limited growth, off the film's composition, with solid TiC favoured", "325 °C": "self-limited growth, off the film's composition, with solid TiC favoured; a dose converts or removes nearly all of the main solid within reach, so the amounts may depend on that assumed depth", "350 °C": "growth, with solid TiC favoured; a dose converts or removes nearly all of the main solid within reach, so the amounts may depend on that assumed depth; the co-reactant by itself, from the clean face, goes on depositing its own metal", "375 to 400 °C": "growth, with solid C favoured; a dose converts or removes nearly all of the main solid within reach, so the amounts may depend on that assumed depth; the co-reactant by itself, from the clean face, goes on depositing its own metal", "425 °C": "etching, with solid C favoured; a dose converts or removes nearly all of the main solid within reach, so the amounts may depend on that assumed depth; the co-reactant by itself, from the clean face, goes on depositing its own metal", "450 °C": "the cycles deposit an excess of the co-reactant's metal, with solid C favoured; the co-reactant by itself, from the clean face, goes on depositing its own metal", "475 to 650 °C": "the cycles deposit an excess of the co-reactant's metal, with solid C favoured; a dose converts or removes nearly all of the main solid within reach, so the amounts may depend on that assumed depth; the co-reactant by itself, from the clean face, goes on depositing its own metal"}}, "one_simulated_cycle": {"about": "Cycle 51 of rev-vdW-DF2's simulation at 150 °C, on each nm². Only the largest amounts are given.", "doses": [{"dose": "TiF4", "gases_given_off_less_taken_up": {"C2H2(g)": 0.78, "TiF4(g)": -0.68, "C2H4(g)": 0.63, "H2(g)": 0.34, "Al(C2H5)2F(g)": 0.04, "Al(C2H5)3(g)": 0.018}, "left_after_its_purge": {"C*": 7.0, "Al(C2H5)*": 1.6, "C2H2*": 0.92, "TiF4*": 0.57, "Al(C2H5)F*": 0.24, "CH2C*": 0.17}, "change_in_solids": {"Al3Ti(s)": 0.48, "TiAl2(s)": -0.38}}, {"dose": "Al(C2H5)3", "gases_given_off_less_taken_up": {"C2H4(g)": 5.9, "Al(C2H5)3(g)": -4.6, "H2(g)": 3.5, "Al(C2H5)2F(g)": 2.7, "C2H6(g)": 1.1}, "left_after_its_purge": {"C*": 6.9, "Al(C2H5)*": 2.7, "C2H2*": 1.6, "CH2C*": 0.29, "CHC*": 0.074}, "change_in_solids": {"TiAl2(s)": 0.51, "Al3Ti(s)": 0.058}}]}, "simulated_window_up_to_400_°C": {"rev-vdW-DF2": "none", "r²SCAN+rVV10": "none", "optB88-vdW": "none", "RPBE": "none", "agreement": "No functional has one.", "rev-vdW-DF2, if every adsorbate crowds every other": "none", "rev-vdW-DF2, if a metal atom can join or leave the film with one halogen, as at a kink": "none", "self-limited growth, without the window's other conditions": {"rev-vdW-DF2": "100 to 150 and 275 to 300 °C", "r²SCAN+rVV10": "125 to 200 and 250 to 300 °C", "optB88-vdW": "100 to 125 and 350 to 375 °C", "RPBE": "none"}}}